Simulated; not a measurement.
{"formula": "LiBa2Pt", "space_group": "R3m", "property": "relaxed structure and formation energy", "method": {"name": "r²SCAN+rVV10", "program": "dft", "known_error": "On layered crystals in our tests, it missed measured formation enthalpies by 0.08 eV per atom and volumes by 1.9% on average. Its competing phases and elements may have used any of our builds. Put on one zero, their energies agreed within 0.13 meV per atom in nine of ten, but about one magnetic run in fifty ended in another state."}, "notes": ["A learned potential took the relaxation's first steps, and DFT finished it. No distortion of lower symmetry was looked for, except any that an order of spins or orbitals brings, so the crystal may be unstable against one.", "In our tests the cohesive energies of 22 transition metals missed by 0.4 eV per atom on average, and a compound carries its elements' errors in proportion.", "The states at the Fermi level are averaged over about 0.1 eV.", "A label such as Ba1 counts that element's sites, in the structure's order.", "The formation energy is relative to bcc Li, bcc Ba and fcc Pt."], "structure": {"cell": {"a": 4.525, "c": 24.547}, "sites": [["Li", "3a", 0, 0, 0], ["Ba", "3a", 0, 0, 0.2481], ["Ba", "3a", 0, 0, 0.418], ["Pt", "3a", 0, 0, 0.6656]], "relaxed_in": "r²SCAN+rVV10", "before_relaxation": {"source": "a calculated one from the Alexandria database", "space_group": "R3m", "cell": {"a": 4.572, "c": 24.905}, "sites": [["Li", "3a", 0, 0, 0], ["Ba", "3a", 0, 0, 0.249], ["Ba", "3a", 0, 0, 0.4177], ["Pt", "3a", 0, 0, 0.6665]]}}, "values": {"formation_energy_eV_per_atom": -0.47, "energy_above_hull_meV_per_atom": 31, "cohesive_energy_eV_per_atom": 3.52, "band_gap_eV": 0.0, "states_at_fermi_level_per_eV_per_atom": 0.35, "unenhanced_sommerfeld_coefficient_mJ_per_K2_per_mol_of_atoms": 0.83, "density_g_per_cm3": 5.46, "volume_Å3_per_atom": 36.27, "magnetic_order": "antiferromagnetic", "kind_of_order_is_decided_in_this_method": true, "net_moment_μB_per_formula_unit": 0.0, "dimensions_of_bonding": 2, "is_polar": true, "nearest_neighbours_Å": {"Li–Pt": 2.61, "Ba–Pt": 3.33, "Li–Ba": 3.34}, "neighbours": {"Li": "3 Pt at 2.61 Å and 6 Ba (3 at 3.34 and 3 at 3.35 Å)", "Ba1": "3 Pt at 3.33 Å and 3 Li at 3.35 Å", "Ba2": "3 Li at 3.34 Å and 3 Pt at 3.35 Å", "Pt": "3 Li at 2.61 Å and 6 Ba (3 at 3.33 and 3 at 3.35 Å)"}, "lowest_mixture_of_other_formulas": [{"formula": "Ba2Pt", "space_group": "R-3m", "share_of_atoms": 0.75, "formation_energy_eV_per_atom": -0.668, "structure_is_from": "Alexandria"}, {"formula": "Li", "share_of_atoms": 0.25}], "energy_above_that_mixture_meV_per_atom": 31}, "notes_on_the_results": {"notes": ["The hull is built from a list of measured and predicted phases of these elements, in the same method. Most of those were relaxed by a learned potential and then loosely by DFT, which in a few left the potential's cell as it was. Unlike the crystal, the competing phases and elements weren't searched for opposed orders of spins that no one atom holds, which could lower some of them.", "The strongest bonds, judged by their lengths, form layers, and the shortest contact between those is Ba–Ba at 4.79 Å.", "Learned potentials relaxed some other structures of this formula and put them higher, and DFT didn't calculate them. The nearest is in space group Fm-3m, and is estimated to lie about 130 meV per atom higher.", "The relaxed crystal is itself among the listed phases, one from Alexandria.", "Each spin is spread over several atoms or lies between them. The spin density's absolute value adds up to 0.88 μB per formula unit, and the moments within atomic spheres, without their signs, to 0.03. The state that counts as parallel spins has a net moment of 0.32 μB per formula unit, though part of that state's own spin density is opposed, so that its absolute value adds up to 0.57. DFT often gives a metal weak moments that the real one lacks, so this one's may not be real.", "Its bands and formation energy have no values with spin–orbit coupling, since the run with it ended with other moments than the run without, which may or may not be the coupling's doing. Those runs have no gap, with the coupling or without it."]}, "run_times": {"relaxation_and_ground_state": ["The learned potential PET-MAD, first guess at the structure, which DFT may not use (4 atoms): 13 s on 4 vCPUs (AMD EPYC).", "r²SCAN+rVV10 single point, 7 runs: from 11 s (4 atoms, 256 k-points, light settings) to 50 s (8 atoms, 128 k-points, spin-polarised, light settings) on 4 vCPUs (Intel Xeon), summing to 3.5 min.", "r²SCAN+rVV10 single point, 2 runs (8 atoms, 128 k-points, spin-polarised, light settings): 25 to 28 s each on 16 vCPUs (Intel Xeon).", "r²SCAN+rVV10 relaxation, 3 runs (4 atoms): from 32 s (1,728 k-points, 4 steps) to 82 s (1,728 k-points, spin-polarised, 4 steps) on 16 vCPUs (Intel Xeon), summing to 2.5 min.", "r²SCAN+rVV10 relaxation (4 atoms, 256 k-points, 5 steps): 23 s on 4 vCPUs (Intel Xeon).", "r²SCAN+rVV10 single point, 10 runs (spin-polarised): from 10 s (4 atoms, 128 k-points, light settings) to 8.3 min (8 atoms, 968 k-points) on 4 vCPUs (Intel Xeon), summing to 18 min.", "r²SCAN+rVV10 relaxation (8 atoms, 968 k-points, spin-polarised, 6 steps): 1.7 min on 16 vCPUs (Intel Xeon).", "r²SCAN+rVV10 single point with band energies (8 atoms, 968 k-points, bands at 104 k-points, spin-polarised): 3.5 min on 4 vCPUs (Intel Xeon).", "r²SCAN+rVV10 single point with density of states (8 atoms, 100 k-points, 800-point k-mesh for the density of states, spin-polarised): 5.5 min on 4 vCPUs (Intel Xeon).", "r²SCAN+rVV10 single point with density of states (8 atoms, 100 k-points, 800-point k-mesh for the density of states, spin-polarised): 2.3 min on 16 vCPUs (Intel Xeon).", "r²SCAN+rVV10+SOC single point with density of states (8 atoms, 100 k-points, 800-point k-mesh for the density of states): 11 min on 4 vCPUs (Intel Xeon).", "Together these used 4.8 vCPU-hours."]}}